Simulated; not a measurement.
{"formula": "ScCoH3", "space_group": "Cmcm", "property": "altermagnetism and spin splitting", "method": {"name": "r²SCAN", "program": "dft", "known_error": "Its classing of a given order agreed with a second analysis for all 137 antiferromagnets in our tests, so it is as sure as the calculated order and structure."}, "notes": ["The remaining notes are on the crystal's structure and ground state.", "r²SCAN can choose the wrong magnetic order, or give one to a crystal that really has none."], "caution": "The crystal's structure or ground state is in some doubt; see the notes after the results.", "structure": {"cell": {"a": 3.481, "b": 10.449, "c": 4.286}, "sites": [["Sc", "4c", 0, 0.1288, 0.25], ["Co", "4c", 0, 0.4198, 0.25], ["H", "4c", 0, 0.9237, 0.25], ["H", "8f", 0, 0.3141, 0.5041]], "relaxed_in": "r²SCAN", "starting_structure": "a calculated one, made by putting other elements into a structure from the Materials Project or the Crystallography Open Database and relaxing it with the learned potential PET-OMat"}, "values": {"is_altermagnet": false, "largest_spin_moment_within_a_sphere_μB": 0.87}, "ground_state": {"method": "r²SCAN", "program": "dft", "energy_above_hull_meV_per_atom": 0, "magnetic_order": "antiferromagnetic"}, "notes_on_the_results": {"notes": ["In the calculated order, spins are opposed in all of the Co–Co pairs at 2.72 Å and in all at 3.48 Å. The real crystal's pattern can be another.", "It isn't an altermagnet, since a translation takes one spin's atoms to the other's, which makes the two spins' bands the same at every k-point. None of the orders that were searched is one.", "The remaining notes are on the crystal's structure and ground state.", "Calculated moments can open a gap as narrow as this crystal's in one that is really a metal, as r²SCAN's do in TaSe₂, though a real gap may also be wider."]}}